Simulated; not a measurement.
{"formula": "C20H20CoN2O8", "space_group": "P-1", "property": "lattice thermal conductivity", "of": {"temperature_K": 600}, "method": {"name": "the phonons' Boltzmann equation with three-phonon, four-phonon and isotope scattering but none by spins, and wave-like tunnelling between branches, on forces from r²SCAN+rVV10", "program": "The DFT code, phono3py 4.13 and FourPhonon 1.3, with our own scripts for the force constants", "known_error": "In our tests near 300 K, some in PBEsol, crystals that were too anharmonic for this method or had imaginary modes came out at 0.3 to 4 times the measured value."}, "notes": ["The forces are those of the antiferromagnetic state that was calculated, at 0 K. Heat that the spins carry is left out, and so is their scattering of phonons. That scattering would lower the lattice's part, above all where the spins are disordered. In our test at 300 K, MnF₂, MnO and MnTe, and NiO and Fe₂O₃ with a U, came out at 0.7 to 1.4 times their measured conductivities, but Cr₂O₃ at 3.4 times.", "An element's sites are numbered in the order in which the structure lists them.", "Wavevectors q are in the reciprocal axes of the conventional cell.", "The remaining notes are on the crystal's structure and ground state.", "Without a U, the gap in r²SCAN+rVV10 of a compound with moments on an open d shell can be several times too narrow.", "r²SCAN+rVV10 can choose the wrong magnetic order, or give one to a crystal that really has none."], "caution": "Some of these results are doubtful; see the notes after them.", "values": {"conductivity_W_per_m_K": null}, "structure": {"cell": {"a": 5.604, "b": 7.963, "c": 10.545, "alpha": 105.79, "beta": 96.35, "gamma": 98.38}, "sites": [["N", "2i", 0.0036, 0.1942, 0.1842], ["H", "2i", 0.1299, 0.7733, 0.3893], ["H", "2i", 0.1309, 0.9891, 0.6071], ["H", "2i", 0.2375, 0.5589, 0.2482], ["H", "2i", 0.2563, 0.2398, 0.945], ["H", "2i", 0.3188, 0.7344, 0.8786], ["H", "2i", 0.3305, 0.5173, 0.6673], ["H", "2i", 0.3267, 0.1441, 0.2674], ["H", "2i", 0.3406, 0.3512, 0.4884], ["H", "2i", 0.3846, 0.5436, 0.1064], ["H", "2i", 0.4511, 0.111, 0.9289], ["Co", "1a", 0, 0, 0], ["C", "2i", 0.0019, 0.4372, 0.4343], ["C", "2i", 0.1274, 0.7184, 0.1249], ["C", "2i", 0.1752, 0.7115, 0.795], ["C", "2i", 0.1818, 0.5903, 0.6739], ["C", "2i", 0.184, 0.2218, 0.2866], ["C", "2i", 0.1898, 0.3397, 0.4111], ["C", "2i", 0.2935, 0.8706, 0.4371], ["C", "2i", 0.2925, 0.9925, 0.5595], ["C", "2i", 0.3204, 0.6351, 0.1873], ["C", "2i", 0.5035, 0.8773, 0.3773], ["O", "2i", 0.0886, 0.36, 0.8964], ["O", "2i", 0.2055, 0.8607, 0.0975], ["O", "2i", 0.3257, 0.1493, 0.9815], ["O", "2i", 0.4698, 0.2399, 0.7394]], "relaxed_in": "r²SCAN+rVV10", "starting_structure": "a measured one from the Crystallography Open Database"}, "ground_state": {"method": "r²SCAN+rVV10", "program": "dft", "energy_above_hull_meV_per_atom": 193, "magnetic_order": "antiferromagnetic"}, "notes_on_the_results": {"notes": ["The conductivity isn't settled, since the calculation gives its phonons a mean width of 20.4% of their frequencies, counting none as over 100%, which is too wide for the method, whose limit is 8%. That width may be the method's error, since the crystal has stiff bonds, with phonons up to 3573 cm⁻¹, and where such bonds swing, as in a molecular ion, this method can overstate four-phonon scattering. Without four-phonon scattering, whose calculated rates are unsure once they are so high, the mean width would be 3.6%. The fitted force constants give no imaginary phonon.", "Much of the heat would pass by tunnelling between modes, which this method overestimates in a crystal of weakly bound layers, chains or molecules. The solution itself came to 1.93 W/(m K), as a mean over directions. That and the figures below may be far off, and count as no values. In our tests, crystals that were too anharmonic mostly came out at 0.4 to 0.9 times their measured conductivities, but CuI at 4 times. The force constants were fitted to the forces in 70 randomly displaced supercells, with Born charges found by perturbation theory with PBEsol+U, on the crystal as relaxed in that, with a U of 3.32 eV on Co.", "By direction, the solution came to 2.05 W/(m K) along a, 1.51 along b and 2.03 along c, and its principal values are 1.21, 1.99 and 2.58. The lowest lies 29° from b. The lowest isn't settled, since much of it is tunnelling between modes, which this method overestimates across weakly bound layers or chains.", "The heat capacity is 3.00 MJ/(m³ K). In displacements as large as classical thermal motion's, the cubic forces are 17% of the harmonic ones. The strongest bonds set that figure, which says little of a loosely held atom. Over all the modes, most of which carry little heat, the phonons' widths are on average 20.4% of their frequencies, and would be 3.6% without four-phonon scattering. Four-phonon collisions make 40% of the scattering of those that carry the heat.", "Half of the heat is carried by phonons below 47 cm⁻¹, and nine tenths below 194, in a spectrum that reaches 3573 and whose widest gap runs from 1656 to 2882. Half is carried by free paths of over 2.1 nm, in modes that hold 0.67% of the heat capacity. Half is carried by phonons that are faster than 2.4 km/s, and half by those that live longer than 0.92 ps. These medians follow whichever modes still carry the heat, so more scattering can raise them.", "By frequency, in steps of 50 cm⁻¹ from zero, the shares of the heat are 54, 18, 12, 6, 3 and 4%, with 3% above 300. By branch, counted from the lowest at each wavevector, the first 6 carry 25, 24, 9, 6, 4 and 2%, and the other 147 together 30%.", "These are the 8 modes with the largest shares of the heat on this mesh of 75 wavevectors, each with its number of equivalent wavevectors, its frequency, speed and lifetime, and their joint share: branch 3 at q = (0, 1/5, 0), ×2, 43 cm⁻¹, 4.4 km/s, 1.9 ps, 5.3%; branch 2 at q = (0, 1/5, 0), ×2, 26 cm⁻¹, 3.7 km/s, 2.6 ps, 5.0%; branch 1 at q = (0, 0, 1/3), ×2, 25 cm⁻¹, 2.5 km/s, 3.7 ps, 4.9%; branch 2 at q = (0, 1/5, −1/3), ×2, 34 cm⁻¹, 4.9 km/s, 0.94 ps, 4.4%; branch 2 at q = (0, 0, 1/3), ×2, 28 cm⁻¹, 2.5 km/s, 2.6 ps, 3.3%; branch 1 at q = (1/5, 2/5, −1/3), ×2, 39 cm⁻¹, 3.8 km/s, 1.8 ps, 3.3%; branch 1 at q = (1/5, 0, 0), ×2, 24 cm⁻¹, 1.9 km/s, 3.2 ps, 2.5%; branch 2 at q = (1/5, 0, 0), ×2, 29 cm⁻¹, 2.4 km/s, 1.8 ps, 2.3%. The modes nearest Γ also stand for the longer waves that the mesh misses, so their shares, and those of the lowest frequencies, depend on the mesh. The four-phonon rates are sampled at random, so the lifetime and share of a mode that is scattered mostly that way can be far off.", "It would be 20% higher without four-phonon scattering, the same with one isotope of each element, and the same by relaxation times. Tunnelling between modes gives 88% of it, or 1.7 W/(m K), which is left out of the shares of the heat above. Our own correction for the longest sound waves, which phono3py's mesh samples poorly, gives 2% of the conductivity. In grains of 100 nm, whose walls scatter every phonon, it is 1.92 W/(m K), or 99% as much. That includes 1.7 W/(m K) of tunnelling, which was calculated again with the walls' scattering added to the modes' widths. Of the heat in those grains, tunnelling aside, half is carried below 47 cm⁻¹ and nine tenths below 198, and the lowest three branches carry 56%. Tunnelling isn't calculated again for the mean values without four-phonon scattering and with one isotope of each element, but is held at 1.7 W/(m K).", "By the fitted force constants, the lowest optical mode at Γ is 46 cm⁻¹, with 50% of its kinetic energy on C and 32% on O (16% on O1 and 10% on O4); and the lowest mode of the waves that double the cell, at q = (0, 1/2, 1/2), is 29 cm⁻¹, with 44% of its kinetic energy on C, 22% on Co and 20% on O. Under 40 cm⁻¹ the fit can be off by tens of cm⁻¹, and can hide a weak instability. A mode can be low because its atoms are heavy, so these shares needn't show which atom is held most loosely.", "At 600 K its phonons are strongly damped. Heat then also shifts their frequencies, which is left out, and can change the value by a third or more. The widths and the four-phonon share may be too high, and the conductivity too low, since the crystal has stiff bonds, with phonons up to 3573 cm⁻¹, and where such bonds swing, as in a molecular ion, this method can overstate four-phonon scattering. Hydrogen's zero-point motion is large, and its effect on the force constants is left out. In our test, r²SCAN gave LiH 1.5 times its measured conductivity, and NaH 3 times a pressed pellet's.", "In its harmonic spectrum, by frozen waves, a mode at Γ or on the zone's boundary is too soft, beside the calculation's noise, to be sure of its frequency or that it's real.", "The remaining notes are on the crystal's structure and ground state.", "Its volume ends 6% smaller than in the measured structure from which it began. The calculation leaves out thermal and zero-point expansion."]}, "run_times": {"this_property": ["Drawing of randomly displaced supercells: 46 s on 4 vCPUs (Intel Xeon).", "r²SCAN+rVV10 single point, 74 runs (spin-polarised): from 93 s (510 atoms, 1 k-point) to 19 min (510 atoms, 6 k-points) on 16 vCPUs, summing to 5.5 h.", "PBEsol+U single point, 2 runs (102 atoms, 12 k-points, spin-polarised): 14 to 18 s each on 16 vCPUs (AMD EPYC).", "PBEsol+U search for the lowest filling of the orbitals (102 atoms, 4 k-points, spin-polarised, light settings): 7.0 min on 16 vCPUs (AMD EPYC).", "PBEsol+U relaxation, 3 runs (102 atoms, spin-polarised): from 19 s (12 k-points, 2 steps) to 90 s (12 k-points, 16 steps) on 16 vCPUs (AMD EPYC), summing to 2.6 min.", "PBEsol+U single point with band energies, 3 runs (102 atoms, 48 k-points, spin-polarised): from 58 s (bands at 30 k-points) to 1.7 min (bands at 96 k-points) on 16 vCPUs (AMD EPYC), summing to 3.9 min.", "PBEsol+U DFPT permittivity and Born charges with their ground state (102 atoms, 18 k-points, further k-points of its own for the field's response, spin-polarised): 5.4 min on 16 vCPUs (AMD EPYC).", "phono3py and FourPhonon, phonon Boltzmann transport with three-phonon scattering and randomly sampled four-phonon processes, after a fit of force constants to given forces (51 atoms, 75 three-phonon q-points): 2.7 h on 16 vCPUs (AMD EPYC).", "Together these used 137 vCPU-hours."]}}